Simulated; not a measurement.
{"formula": "MgSO4", "space_group": "Pmn2_1", "property": "band gap", "method": {"name": "HSE06, without phonons or spin–orbit coupling, but for the values that name the coupling", "program": "dft"}, "notes": ["Coordinates of k are in the reciprocal axes of the conventional cell."], "values": {"band_gap_eV": 7.82, "gap_type": "indirect", "valence_top_at": "zone-boundary point k = (0, 0.5, 0)", "conduction_bottom_at": "Γ", "least_direct_gap_eV": 8.03, "least_direct_gap_at": "Γ", "band_gap_with_spin_orbit_eV": 7.82}, "structure": {"cell": {"a": 5.907, "b": 4.701, "c": 4.624}, "sites": [["Mg", "2a", 0, 0.0736, 0], ["S", "2a", 0, 0.6669, 0.4279], ["O", "2a", 0, 0.3723, 0.3324], ["O", "2a", 0, 0.6952, 0.7425], ["O", "4b", 0.1992, 0.8221, 0.3021]], "relaxed_in": "r²SCAN", "starting_structure": "a calculated one from the Open Quantum Materials Database"}, "ground_state": {"method": "r²SCAN", "program": "dft", "energy_above_hull_meV_per_atom": 27, "band_gap_eV": 6.62, "magnetic_order": "none"}, "notes_on_the_results": {"notes": ["Spin–orbit coupling doesn't change the gap in r²SCAN on this structure, and so is taken not to change HSE06's.", "The remaining notes are on the crystal's structure and ground state.", "The crystal lies 27 meV per atom above another structure of this formula, a measured one (COD 2300128) in space group Cmcm."], "on_the_method": {"known_error": "In our tests on 19 crystals other than halides to which it gave over 6 eV, HSE06 missed the measured gap, mostly an edge of absorption, by 0.65 eV on average, and was usually too narrow."}}, "run_times": {"this_property": ["HSE06 single point with band energies (12 atoms, 54 k-points, bands at 5 k-points): 16 s on 16 vCPUs (Intel Xeon).", "r²SCAN+SOC single point with band energies (12 atoms, 72 k-points, with a search for the band edges over many further k-points): 20 s on 16 vCPUs (Intel Xeon).", "Together these used 9.6 vCPU-minutes.", "Of these, the runs added for a study of the band edges with spin–orbit coupling (methods run: r²SCAN+SOC) used 5.3 vCPU-minutes.", "A calculation may also rest on runs that weren't added for it."]}}